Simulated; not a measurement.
{"formula": "SrPt6Ga4", "space_group": "P-6m2", "property": "orbital make-up of the electronic states", "method": {"name": "r²SCAN, with Löwdin's projections of the states", "program": "our DFT code", "known_error": "In our tests on 61 crystals, our DFT code and VASP agreed within 0.05 eV on a centre and 1 point on a share nine times in ten, but another choice of orbitals often changes a share by 10 to 60% of itself, and typically moves a centre by 0.1 eV, or by 0.3 for an early metal's d and 0.7 for a metal's p."}, "notes": ["Our DFT code projects the states on free atoms' orbitals, made orthogonal by Löwdin's method, and our own script averages over energy, so counts and shares are approximate.", "A shell's centre is the mean energy of the middle 80% of its filled states, over all its element's atoms, and its marks are the means around their 10% and 90% points. Its count includes its share of the bonds, so a formally empty shell has one too.", "Energies are from the Fermi level, and states are counted down to −12 eV, or −17 for Ga 4s and Ga 4p. A shell may have gaps between its marks, so its centre is a mean and needn't be a level. Weight in a distant band can pull a mark far out, and the centre too.", "Densities of states are of both spins, and are converged to about 5%, except beside narrow peaks and in dips. Those at the Fermi level are averaged over about 0.1 eV, so beside a steep edge they take in its tail.", "The rest of the states lies in shells that aren't named, such as most elements' outer s, or in no orbital, as between the atoms. Most metals' empty p shells aren't projected on, so their neighbours' counts and shares take in part of that weight.", "The empty d shell of Sr is projected on for the shares, and not for the counts.", "The d shell of Sr is wide enough to take in part of the neighbours' states, so its weight at the Fermi level can be too high.", "These states are calculated without spin–orbit coupling, which would split Pt 5d."], "values": {"filled_shells": {"Pt 5d": {"electrons_per_atom": 9.0, "centre_eV": -3.58, "lower_mark_eV": -5.8, "upper_mark_eV": -1.8}, "Ga 4s": {"electrons_per_atom": 1.2, "centre_eV": -7.32, "lower_mark_eV": -9.9, "upper_mark_eV": -1.7}, "Ga 4p": {"electrons_per_atom": 2.2, "centre_eV": -4.28, "lower_mark_eV": -7.7, "upper_mark_eV": -1.1}}, "states_at_the_fermi_level_per_eV_per_atom": 0.35, "mean_states_per_eV_per_atom_in_ranges_from_the_fermi_level": {"−1.5 to 0 eV": 0.34, "−0.3 to 0 eV": 0.26, "0 to 0.3 eV": 0.45, "0 to 1.5 eV": 0.34}, "shares_at_the_fermi_level_percent": {"Pt 5d": 43, "Ga 4p": 29, "Sr 4d": 10, "Ga 4s": 7, "the rest": 12}, "states_at_the_fermi_level_per_eV_per_atom_of_its_element": {"Sr 4d": 0.38, "Pt 5d": 0.27, "Ga 4s": 0.068, "Ga 4p": 0.28}}, "structure": {"cell": {"a": 7.321, "c": 3.965}, "sites": [["Sr", "1a", 0, 0, 0], ["Pt", "3j", 0.5331, 0.4669, 0], ["Pt", "3k", 0.2001, 0.7999, 0.5], ["Ga", "1c", "1/3", "2/3", 0], ["Ga", "3k", 0.8015, 0.1985, 0.5]], "relaxed_in": "r²SCAN", "starting_structure": "a calculated one from the Alexandria database"}, "ground_state": {"method": "r²SCAN", "program": "our DFT code", "energy_above_hull_meV_per_atom": 7, "magnetic_order": "none"}, "notes_on_the_results": {"notes": ["Within 1.5 eV of the Fermi level the density of states, per eV and atom and averaged over about 0.1 eV, is highest (0.73) at −1.40 eV. Within 1.5 eV of the Fermi level it is lowest (0.21) at +0.90 eV."]}, "run_times": {"this_property": ["Our DFT code, r²SCAN single point with density of states, 2 runs (11 atoms, 324 k-points, 2,057-point k-mesh for the density of states): 30 to 32 s each on 16 vCPUs (AMD EPYC).", "Of these, the runs added for the analysis of the shells (methods run: r²SCAN) used 8.5 vCPU-minutes.", "Of these, the runs added for the analysis of the Fermi level (methods run: r²SCAN) used 8.0 vCPU-minutes.", "A calculation may also rest on runs that weren't added for it."]}}